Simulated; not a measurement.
{"formula": "MgPdTeO6", "space_group": "P-31c", "property": "effective masses", "method": {"name": "r²SCAN without spin–orbit coupling or phonons, as the bare bands' conductivity masses, averaged over each edge's carriers at 300 K", "program": "The DFT code and BoltzTraP2 26.3.1"}, "notes": ["A carrier's mass is the harmonic mean over directions.", "The distance to the next band is the least at one k-point, among the states within 0.1 eV of the edge.", "Coordinates of k are in the reciprocal axes of the conventional cell.", "The remaining notes are on the crystal's structure and ground state.", "In our tests on compounds of Rh, Ir, Pd, Pt or Au with oxygen or a halogen, the gap in r²SCAN was typically 30 to 50% narrower than HSE06's, which may itself be too wide."], "caution": "Some of these results are doubtful; see the notes after them.", "structure": {"cell": {"a": 5.081, "c": 9.034}, "sites": [["Mg", "2b", 0, 0, 0], ["Pd", "2c", "1/3", "2/3", 0.25], ["Te", "2d", "2/3", "1/3", 0.25], ["O", "12i", 0.0089, 0.3551, 0.6326]], "relaxed_in": "r²SCAN", "starting_structure": "a calculated one from the Alexandria database"}, "values": {"electron_mass_mₑ": 3.1, "electron_masses_by_direction_mₑ": {"in the ab plane": 2.6, "along c": 5.1}, "electron_density_of_states_mass_mₑ": 8.4, "effective_density_of_conduction_states_at_300_K_per_cm3": 6.1e+20, "conduction_bottom_at": "near k = (0.22, 0.22, 0.41)", "distance_to_the_next_conduction_band_eV": 0.03, "hole_mass_mₑ": 3.4, "hole_masses_by_direction_mₑ": {"in the ab plane": 4.8, "along c": 2.1}, "hole_density_of_states_mass_mₑ": 12, "effective_density_of_valence_states_at_300_K_per_cm3": 1.1e+21, "valence_top_at": "near k = (0.57, −0.14, 0.39)", "distance_to_the_next_valence_band_eV": 0.0}, "ground_state": {"method": "r²SCAN", "program": "dft", "energy_above_hull_meV_per_atom": 0, "magnetic_order": "none"}, "notes_on_the_results": {"notes": ["The valence band comes within 0.02 eV of its top at a point near k = (0.55, −0.27, 0.41) too.", "HSE06 puts the valence top near k = (0.58, −0.17, 0.33), so the holes' masses may differ from these."], "on_the_method": {"known_error": "We have no test on bands as narrow as its electrons' and holes', whose masses depend strongly on the functional, and whose real carriers often hop as small polarons."}}, "run_times": {"this_property": ["r²SCAN single point with band energies, 2 runs (18 atoms, 48 k-points): 7 s (bands at 2 k-points) and 12 s (bands at 40 k-points) on 4 vCPUs (AMD EPYC).", "r²SCAN single point with band energies, 4 runs (18 atoms, 48 k-points): from 11 s (bands at 224 k-points) to 28 s (bands at 190 k-points) on 16 vCPUs (AMD EPYC), summing to 74 s.", "BoltzTraP2, band interpolation and Boltzmann transport (18 atoms, 8 bands, 422 irreducible k-points): 7 s on 4 vCPUs (Intel Xeon).", "Together these used 21 vCPU-minutes."]}}